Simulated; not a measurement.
{"formula": "NaIn2PuBr6", "space_group": "R3", "property": "band gap", "method": {"name": "HSE06, without phonons or spin–orbit coupling", "program": "dft", "known_error": "We have no test on such magnets, and in our tests on four magnetic dioxides of actinides HSE06 missed the measured gap by 0.3 eV on average."}, "notes": ["The least direct gap is taken within one spin.", "Spin–orbit coupling, which is left out, splits a partly filled f shell, and may change this gap markedly.", "Coordinates of k are in the reciprocal axes of the conventional cell.", "The remaining notes are on the crystal's structure and ground state.", "A partly filled 5f shell has several states in r²SCAN, and a calculation can end in one that is up to 0.1 eV per atom above the lowest, with another gap and another ranking of the magnetic orders.", "r²SCAN puts the filled 5f levels of plutonium too high and the empty ones too low, so the real gap may be much wider than r²SCAN's, as it was by 1.5 to 2 eV in our tests of three dioxides.", "r²SCAN+rVV10 can choose the wrong magnetic order, or give one to a crystal that really has none."], "caution": "The crystal's structure or ground state is in some doubt; see the notes after the results.", "values": {"band_gap_eV": 3.0, "gap_type": "indirect", "valence_top_at": "zone-boundary point k = (0, 0, 1.5)", "conduction_bottom_at": "zone-boundary point k = (0.5, 0, 0.5)", "least_direct_gap_eV": 3.03, "least_direct_gap_at": "zone-boundary point k = (0, 0, 1.5)", "band_gap_with_spin_orbit_eV": null}, "structure": {"cell": {"a": 7.937, "c": 18.821}, "sites": [["Na", "3a", 0, 0, 0], ["In", "3a", 0, 0, 0.2212], ["In", "3a", 0, 0, 0.7282], ["Pu", "3a", 0, 0, 0.5048], ["Br", "9b", 0.0099, 0.4157, 0.7616], ["Br", "9b", 0.0228, 0.6084, 0.2649]], "relaxed_in": "r²SCAN+rVV10", "starting_structure": "a calculated one from the Alexandria database"}, "ground_state": {"method": "r²SCAN+rVV10", "program": "dft", "energy_above_hull_meV_per_atom": 39, "band_gap_eV": 1.06, "band_gap_with_spin_orbit_eV": 0.92, "magnetic_order": "ferromagnetic", "kind_of_order_is_decided_in_this_method": false}, "notes_on_the_results": {"notes": ["Both edges belong to the majority spin.", "HSE06 with spin–orbit coupling isn't set up here for magnets. The change that the coupling makes in r²SCAN+rVV10 would leave a gap of 2.86 eV, but what it does to this partly filled shell there needn't hold in HSE06.", "The remaining notes are on the crystal's structure and ground state.", "The ground state's moments on plutonium are the spins alone, without the orbital moments that spin–orbit coupling brings. The real moments on plutonium, and their order, may be quite different, or they may vanish.", "The magnetic order is undecided, since the lowest states are too close to rank with confidence.", "A distortion to a lower symmetry strains the crystal by up to 0.4% and shifts atoms by up to 0.02 Å, which is averaged out in the structure that is given."]}, "run_times": {"this_property": ["HSE06 single point with band energies, 2 runs (10 atoms, 3×3×3 k-mesh, bands at 8 k-points, spin-polarised): 9.6 to 11 min each on 16 vCPUs (Intel Xeon).", "PBEsol+U single point, 2 runs (10 atoms, 12 k-points, spin-polarised): 31 s to 3.9 min each on 4 vCPUs (Intel Xeon).", "PBEsol+U search for the lowest filling of the orbitals (10 atoms, 12 k-points, spin-polarised, light settings): 5.0 min on 4 vCPUs (Intel Xeon).", "Together these used 6.2 vCPU-hours."]}}